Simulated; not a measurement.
{"film": "amorphous In–Ga–Zn oxide (In:Ga:Zn = 5:1:3)", "defect": "one added H", "series": "Added H atoms in amorphous In–Ga–Zn oxide (In:Ga:Zn = 5:1:3), from site to site", "method": "Plane-wave PAW DFT in our DFT code, at the one k-point (¼, ¼, ¼) and at the film's own fixed lattice. r²SCAN found the structures, with the middle of a smooth cutoff at 330 eV in the searches and then at 540 eV. HSE06, DD-PBE0 and HISS are single points at those structures, at 510 eV. DD-PBE0 has 1/ε∞ = 0.255 of exact exchange, by the film's calculated ε∞, and HISS is a double range-separated hybrid. An even number of electrons was relaxed without spin, and then tested for a lower magnetic state in r²SCAN, but in the hybrids only at saddles with a narrow gap. \"HSE06, relaxed\" is no single point, but has each structure converged again in HSE06. At each charge DFT relaxed starting structures about the site, and for a full shell that stayed there a learned potential proposed more. The lowest form at the site was taken, which needn't be the lowest in the cell. Where hops were searched, it then settled, step by step, into any lower minimum that it reaches with its electrons kept, either over less than 0.2 eV or, if that minimum is no hop away, by a way no higher than its lowest hop. Values are for the settled form unless they say otherwise. H was searched throughout one sphere, of radius 3.5 Å about an O, so its forms lie at different places. At +1 it's a hydroxyl. At −1 it was searched as H⁻ on metal, and separately as a hydroxyl beside two electrons that metals trap within 4.2 Å of the H, and a level takes the lower of those in each method unless it says otherwise. That second search mostly began by drawing two metals together as the O between them made way. It had no learned potential, hops or settling, so how fast its form arises is unknown, and charge 0 wasn't started from it. A hop moves an O or H by over 1.5 Å to another site, or changes what an H is bonded to. It keeps any trapped electrons at every minimum and saddle on its way, and in r²SCAN has a barrier back of at least 0.15 eV. Its barrier is r²SCAN's highest saddle over the start, with no zero-point energy or correction for images. Where it has several, those within 0.1 eV of that one were tested too, and some lower ones, as where its prefactor is large. Its rate adds the waiting time over any of them that lengthens the wait by a quarter or more in some method. An untested one may still be the slowest. A rate is along that one way, and counts no time in any minimum but the start. A hop's end may fall further. A single hop may be undone, so these aren't the activation energies of diffusion. Climbing-image nudged elastic bands (NEBs) ran towards the likeliest neighbouring minima. A saddle was sought at each hump, and any that converged was relaxed down both sides, until saddles, or NEBs with no hump, joined the two ends, or a few rounds had run. The lowest hops found are given, with each sort of end in turn. Rates are from harmonic transition-state theory with quantum modes and no thermal expansion, times Skodje and Truhlar's tunnelling factor for a parabolic barrier. A prefactor is one saddle's rate divided by exp(−barrier/kT), so it includes the zero-point energy, which the barrier leaves out. Every method's rate has r²SCAN's prefactor, in which any other mode within 15 cm⁻¹ of zero counts as 15. The modes are the whole cell's, at the lower cutoff. Structures and charges are r²SCAN's. In, Ga and Zn count as bonded to O within 2.65, 2.35 and 2.5 Å, and to H within 2.45, 2.2 and 2.25. A bond to O is broken or made if it passes that by 0.15 Å on both sides. Coordinates are in Å from the O, the vacant site, the H or the middle of two H.", "film's_making": "The film is modelled by 6 cubic, periodic and stoichiometric cells of 168 atoms, with no surface and no hydrogen of their own. A learned potential cooled each from a melt, at 10 K/ps from 1,900 to 700 K, at no pressure. 2 more of this film's cells were dropped for beginning to crystallise. r²SCAN relaxed the cells to zero pressure, though a cube keeps a shear stress of about 1 GPa, and aged them: it put a vacancy (neutral, and +2) or a proton at each O, or a hydride beside each metal atom, relaxed, undid that and relaxed again, and kept any form that was over 0.04 eV lower with no O–O or metal–metal bond. A wider search can still find lower ones. A sputtered or ALD film isn't made so, and its structure may differ.", "known_errors": "At 34 sites r²SCAN's search was repeated with twice the effort and another seed. Of their 50 lowest barriers, 37 stayed within 0.05 eV. The rest moved by a median of 24%, and three several-fold, mostly as the defect began in another form. At the full cutoff and with opposite finite differences, 12 hops' r²SCAN prefactors moved by 0.08 of a decade (root mean square; 20%), but the harmonic approximation itself wasn't tested. Converged again in cells eight times as large, in r²SCAN at the lower cutoff, 61 barriers moved by 0.10 eV (root mean square; 12% of their mean), and most where the defect rearranges the film widely. Nine more had saddles whose filled level lay over r²SCAN's conduction edge or within 0.3 eV of it, and at least four of those ionised. Even with their electrons kept at the defect, the nine fell by 25% on average (17% in HSE06 at those structures), and two by over 75%. At the same structures, 31 r²SCAN barriers differed in VASP by 0.05 eV (root mean square; 6%). Against the RPA at the same structures, 36 barriers of defects with H were on average 12% lower in r²SCAN, and 7 to 8% in HSE06 and DD-PBE0, while HISS's scattered by 12%. For 24 of bare vacancies, the root mean square difference was 5% in HSE06 and DD-PBE0, 10% in r²SCAN and 14% in HISS. ", "lab_check": "We found no measurement of single hops in a film, or of H⁻'s, so only H⁺'s long-range diffusion was tested. For H⁺ in crystalline In₂O₃, HSE06's diffusivity at 450 °C was 6 times the measured one, within our bar of 30 times, but its activation energy was 44% (0.21 eV) too high, which misses our bar of 25%. In amorphous InGaZnO₄, HSE06's diffusivity (a geometric mean of eight cells) was off from four measured ones by a factor of 12 (from the logarithms' root mean square), within the bar of 30, being about 12 times too low at 100 °C and 19 times too high at 400. Its activation energy was 54% (0.44 eV) over the slope through those four, which misses the bar of 25%, and the other methods' were 46 to 68% over. The search was widened after the first comparison, in which HSE06 had a factor of 14 and 61%. The four are from one study, by way of a later paper's figure, of films rich in H whose ratio we took to be 1:1:1, and don't lie on one line: deuterium's slope up to 200 °C is 0.89 eV, and H's from 300 °C is 1.29. In crystalline ZnO, where we set no bar as measured slopes disagree, HSE06's diffusivity at 300 °C was about 85 times two measured ones, which traps may lower. Models of films' anneals and transistors' drift that were built on like calculations have missed their tests against measurements.", "cell": {"atoms": "In40 Ga8 Zn24 O96", "side_Å": 12.89, "film's_density_g/cm³": 6.31}, "site": "cell 6, site 122, an O that was chosen at random, apart from its cell's others", "charges": [{"charge": "+1", "start": {"hydrogen_is": "a hydroxyl", "hydrogen": [{"nearest_O_Å": 0.977, "next_O_Å": 2.06, "between_those_O_Å": 3.01, "nearest_O's_metals": "Zn at 2.10 Å (5 O), In at 2.16 Å (6 O), In at 2.23 Å (5 O)", "Bader_charge_e": 0.59}]}, "search": "18 relaxations at neighbouring places, 31 NEBs and 36 saddles", "hops": [{"hop": "the proton moves to another O", "saddles_on_the_way": 2, "H_moves_Å": [0.69], "film's_change": {"furthest_move": "In by 0.99 Å", "move_over_0.5_Å": "1 In, 1 Zn and 1 O", "bonds_broken": "1 In–O and 2 Zn–O", "bonds_made": "1 In–O and 1 Zn–O"}, "saddle": {"its_unstable_mode_moves_most": "H", "hydrogen": [{"nearest_O_Å": 1.185, "next_O_Å": 1.31, "between_those_O_Å": 2.49, "nearest_O's_metals": "Zn at 2.00 Å (4 O), Zn at 2.12 Å (4 O), In at 2.29 Å (5 O), Zn at 2.34 Å (5 O)", "Bader_charge_e": 0.61}], "atoms_within_3.5_Å_of_the_moving_H_xyz": "H 0.00 0.00 0.00; O -0.75 -0.29 0.87; O 0.81 0.40 -0.94; Zn -0.06 -2.16 0.63; Zn -1.74 1.43 0.12; Zn 0.86 2.35 -0.57; O 0.30 -2.33 -1.25; O -0.39 2.47 0.97; O -1.83 1.16 -1.70; Zn -0.09 1.22 2.53; In 0.43 -0.64 -2.76; In 2.97 0.09 -0.89; O 2.58 1.94 0.33; In -2.95 -0.86 1.21; O 1.55 0.17 2.91; O -3.06 -1.41 -0.80", "imaginary_wavenumber_cm⁻¹": 881}, "end": {"hydrogen_is": "a hydroxyl", "hydrogen": [{"nearest_O_Å": 0.999, "next_O_Å": 1.7, "between_those_O_Å": 2.68, "nearest_O's_metals": "Zn at 1.95 Å (4 O), Zn at 1.98 Å (4 O), Zn at 2.26 Å (5 O)", "Bader_charge_e": 0.6}]}, "end_over_the_start_eV": {"r²SCAN": 0.18, "HSE06": 0.15, "DD-PBE0": 0.15, "HISS": 0.14}, "barrier_eV": {"r²SCAN": 0.44, "HSE06": 0.46, "DD-PBE0": 0.46, "HISS": 0.49}, "barrier's_range_across_methods": {"eV": 0.05, "percent_of_their_mean": 12}, "repeats": [{"method": "Exact exchange with RPA correlation in our DFT code, on r²SCAN's orbitals, with a screening cutoff of 200 eV and at the same k-point and structures. The program warns of so coarse a mesh, but in one InGaZnO₄ cell a 2×2×2 one moved a level and two barriers by under 0.01 eV (about 1% of a barrier).", "barrier_eV": 0.53}], "zero-point_change_eV": -0.12, "other_saddles_that_slow_it": [{"over_r²SCAN's_highest_eV": {"r²SCAN": -0.04, "HSE06": -0.09, "DD-PBE0": -0.1, "HISS": -0.16}, "imaginary_wavenumber_cm⁻¹": 47, "zero-point_change_eV": 0.02, "prefactor_THz": {"100 °C": 0.57, "250 °C": 0.58, "400 °C": 0.56}}], "rates": {"100 °C": {"prefactor_THz": 94.0, "log10_of_the_rate_per_second": {"r²SCAN": 6.4, "HSE06": 6.8, "DD-PBE0": 6.8, "HISS": 7.0}, "range_in_decades": 0.6, "H's_rate_over_D's": 1.2}, "250 °C": {"prefactor_THz": 34.0, "log10_of_the_rate_per_second": {"r²SCAN": 7.9, "HSE06": 8.2, "DD-PBE0": 8.2, "HISS": 8.4}, "range_in_decades": 0.5, "H's_rate_over_D's": 1.2}, "400 °C": {"prefactor_THz": 20.0, "log10_of_the_rate_per_second": {"r²SCAN": 8.8, "HSE06": 9.0, "DD-PBE0": 8.9, "HISS": 9.1}, "range_in_decades": 0.4, "H's_rate_over_D's": 1.2}}, "notes": ["Its rates, and H's over D's (in r²SCAN), count the other saddle given too, while the barrier and the prefactor beside them are those of r²SCAN's highest alone. A height over it is from single points at both saddles, as the search left them, with spin tested only at a narrow gap."]}, {"hop": "the proton moves to another O", "saddles_on_the_way": 1, "H_moves_Å": [1.76], "film's_change": {"furthest_move": "Zn by 1.02 Å", "move_over_0.5_Å": "3 Zn and 2 O", "bonds_broken": "1 In–O and 3 Zn–O", "bonds_made": "3 Zn–O"}, "saddle": {"its_unstable_mode_moves_most": "H", "hydrogen": [{"nearest_O_Å": 1.154, "next_O_Å": 1.29, "between_those_O_Å": 2.42, "nearest_O's_metals": "Zn at 2.01 Å (4 O), In at 2.12 Å (5 O), In at 2.24 Å (5 O)", "Bader_charge_e": 0.6}], "atoms_within_3.5_Å_of_the_moving_H_xyz": "H 0.00 0.00 0.00; O 0.12 1.13 -0.18; O -0.30 -1.25 -0.07; In -0.12 0.51 -2.19; Zn -0.81 -1.12 1.81; Zn -1.53 1.78 0.76; In 2.36 1.16 -0.05; Zn -2.13 -1.51 -0.84; O 2.03 0.21 -1.85; O -1.62 0.58 2.23; O -2.21 -0.10 -2.28; O 2.77 0.07 1.63; In 0.69 -3.14 -0.71; O 0.57 -1.75 2.95", "imaginary_wavenumber_cm⁻¹": 553}, "end": {"hydrogen_is": "a hydroxyl", "hydrogen": [{"nearest_O_Å": 0.977, "next_O_Å": 1.94, "between_those_O_Å": 2.84, "nearest_O's_metals": "Zn at 2.00 Å (4 O), Zn at 2.05 Å (5 O), In at 2.31 Å (6 O)", "Bader_charge_e": 0.58}]}, "end_over_the_start_eV": {"r²SCAN": 0.25, "HSE06": 0.24, "DD-PBE0": 0.24, "HISS": 0.25}, "barrier_eV": {"r²SCAN": 0.51, "HSE06": 0.52, "DD-PBE0": 0.53, "HISS": 0.57}, "barrier's_range_across_methods": {"eV": 0.05, "percent_of_their_mean": 10}, "zero-point_change_eV": -0.13, "rates": {"100 °C": {"prefactor_THz": 1200.0, "log10_of_the_rate_per_second": {"r²SCAN": 8.2, "HSE06": 8.1, "DD-PBE0": 8.0, "HISS": 7.4}, "range_in_decades": 0.7, "H's_rate_over_D's": 3.5}, "250 °C": {"prefactor_THz": 440.0, "log10_of_the_rate_per_second": {"r²SCAN": 9.7, "HSE06": 9.6, "DD-PBE0": 9.6, "HISS": 9.2}, "range_in_decades": 0.5, "H's_rate_over_D's": 2.5}, "400 °C": {"prefactor_THz": 250.0, "log10_of_the_rate_per_second": {"r²SCAN": 10.6, "HSE06": 10.5, "DD-PBE0": 10.4, "HISS": 10.2}, "range_in_decades": 0.4, "H's_rate_over_D's": 2.1}}}, {"hop": "the proton moves to another O", "saddles_on_the_way": 4, "at_the_highest": "H turns on its O", "H_moves_Å": [2.95], "film's_change": {"furthest_move": "Zn by 1.13 Å", "move_over_0.5_Å": "3 Zn and 2 O", "bonds_broken": "1 In–O and 3 Zn–O", "bonds_made": "3 Zn–O"}, "saddle": {"its_unstable_mode_moves_most": "H", "hydrogen": [{"nearest_O_Å": 0.973, "next_O_Å": 1.99, "between_those_O_Å": 2.72, "nearest_O's_metals": "In at 2.17 Å (6 O), Zn at 2.22 Å (5 O), In at 2.25 Å (5 O)", "Bader_charge_e": 0.58}], "atoms_within_3.5_Å_of_the_moving_H_xyz": "H 0.00 0.00 0.00; O 0.63 -0.55 0.50; O -1.99 0.00 0.03; Zn 0.72 1.50 1.36; O 0.13 0.14 -2.26; In 0.29 -1.98 -1.08; O 0.05 2.29 -0.40; In -1.63 1.38 -1.43; Zn -1.76 -0.04 1.87; In 2.83 -0.96 0.78; O -0.64 1.25 2.76; In 1.52 1.83 -2.04; O 2.40 0.76 2.07; O 2.48 -2.06 -0.93; O -1.84 -2.46 -1.48", "imaginary_wavenumber_cm⁻¹": 484}, "end": {"hydrogen_is": "a hydroxyl", "hydrogen": [{"nearest_O_Å": 0.999, "next_O_Å": 1.68, "between_those_O_Å": 2.68, "nearest_O's_metals": "Zn at 2.08 Å (4 O), In at 2.24 Å (5 O), In at 2.41 Å (6 O)", "Bader_charge_e": 0.58}]}, "end_over_the_start_eV": {"r²SCAN": 0.3, "HSE06": 0.24, "DD-PBE0": 0.24, "HISS": 0.21}, "barrier_eV": {"r²SCAN": 0.63, "HSE06": 0.6, "DD-PBE0": 0.6, "HISS": 0.57}, "barrier's_range_across_methods": {"eV": 0.06, "percent_of_their_mean": 9}, "zero-point_change_eV": -0.04, "other_saddles_that_slow_it": [{"over_r²SCAN's_highest_eV": {"r²SCAN": -0.14, "HSE06": -0.12, "DD-PBE0": -0.12, "HISS": -0.06}, "imaginary_wavenumber_cm⁻¹": 804, "zero-point_change_eV": -0.13, "prefactor_THz": {"100 °C": 380.0, "250 °C": 140.0, "400 °C": 84.0}}, {"over_r²SCAN's_highest_eV": {"r²SCAN": -0.15, "HSE06": -0.13, "DD-PBE0": -0.13, "HISS": -0.09}, "imaginary_wavenumber_cm⁻¹": 81, "zero-point_change_eV": -0.03, "prefactor_THz": {"100 °C": 19.0, "250 °C": 17.0, "400 °C": 16.0}}, {"over_r²SCAN's_highest_eV": {"r²SCAN": -0.15, "HSE06": -0.17, "DD-PBE0": -0.17, "HISS": -0.19}, "imaginary_wavenumber_cm⁻¹": 61, "zero-point_change_eV": -0.01, "prefactor_THz": {"100 °C": 7.8, "250 °C": 7.9, "400 °C": 7.8}}], "rates": {"100 °C": {"prefactor_THz": 82.0, "log10_of_the_rate_per_second": {"r²SCAN": 5.4, "HSE06": 5.8, "DD-PBE0": 5.8, "HISS": 6.0}, "range_in_decades": 0.7, "H's_rate_over_D's": 1.5}, "250 °C": {"prefactor_THz": 70.0, "log10_of_the_rate_per_second": {"r²SCAN": 7.6, "HSE06": 7.9, "DD-PBE0": 7.9, "HISS": 8.1}, "range_in_decades": 0.4, "H's_rate_over_D's": 1.3}, "400 °C": {"prefactor_THz": 67.0, "log10_of_the_rate_per_second": {"r²SCAN": 8.8, "HSE06": 9.0, "DD-PBE0": 9.0, "HISS": 9.1}, "range_in_decades": 0.3, "H's_rate_over_D's": 1.3}}, "notes": ["Its rates, and H's over D's (in r²SCAN), count the other saddles given too, while the barrier and the prefactor beside them are those of r²SCAN's highest alone. A height over it is from single points at both saddles, as the search left them, with spin tested only at a narrow gap."]}], "notes": ["At the start, relaxing in HSE06 led to another structure, with a move of 0.6 Å, so that has no value."]}, {"charge": "−1", "start": {"hydrogen_is": "H on metal", "hydrogen": [{"nearest_O_Å": 2.242, "its_metals": "In at 1.77 Å (4 O), In at 2.00 Å (5 O)", "Bader_charge_e": -0.41}]}, "search": "22 relaxations at neighbouring places, 16 NEBs and 22 saddles", "ionising": "It can give electrons to the conduction band, as it becomes a hydroxyl. In r²SCAN the lowest such way found has its top 0.72 eV over the start. That is only an upper bound, and has no rate, since the band lies well over its true edge at this k-point.", "hops": [{"hop": "H moves among the metals", "saddles_on_the_way": 4, "at_the_highest": "a rearrangement on the way", "H_moves_Å": [4.92], "film's_change": {"furthest_move": "O by 1.96 Å", "move_over_0.5_Å": "2 O and 1 Zn", "bonds_broken": "1 In–O and 3 Zn–O", "bonds_made": "1 In–O, 1 Ga–O and 2 Zn–O"}, "saddle": {"its_unstable_mode_moves_most": "H", "hydrogen": [{"nearest_O_Å": 2.477, "its_metals": "In at 1.93 Å (5 O), In at 2.01 Å (4 O)", "Bader_charge_e": -0.46}], "atoms_within_3.5_Å_of_the_moving_H_xyz": "H 0.00 0.00 0.00; In 1.09 1.45 -0.66; In -1.40 -0.91 -1.12; O -2.15 1.05 -0.64; O 2.47 -0.15 0.18; O 1.08 -0.50 -2.26; In 1.41 -0.77 2.01; O 0.20 2.43 1.11; O -2.27 -1.32 0.69; O -0.56 -0.28 2.68; In -2.16 0.88 1.47; O 0.50 -2.62 1.55; O -0.60 -2.80 -1.46; Zn -1.29 -2.13 2.23; O 0.14 2.30 -2.42", "imaginary_wavenumber_cm⁻¹": 56}, "end": {"hydrogen_is": "H on metal", "hydrogen": [{"nearest_O_Å": 2.676, "its_metals": "In at 1.85 Å (4 O), In at 2.23 Å (5 O)", "Bader_charge_e": -0.47}]}, "end_over_the_start_eV": {"r²SCAN": -0.38, "HSE06": -0.35, "DD-PBE0": -0.34, "HISS": -0.29, "HSE06, relaxed": -0.34}, "barrier_eV": {"r²SCAN": 0.55, "HSE06": 0.63, "DD-PBE0": 0.63, "HISS": 0.76, "HSE06, relaxed": 0.62}, "barrier's_range_across_methods": {"eV": 0.21, "percent_of_their_mean": 33}, "repeats": [{"method": "Exact exchange with RPA correlation in our DFT code, on r²SCAN's orbitals, with a screening cutoff of 200 eV and at the same k-point and structures. The program warns of so coarse a mesh, but in one InGaZnO₄ cell a 2×2×2 one moved a level and two barriers by under 0.01 eV (about 1% of a barrier).", "barrier_eV": 0.59}], "zero-point_change_eV": -0.07, "other_saddles_that_slow_it": [{"over_r²SCAN's_highest_eV": {"r²SCAN": -0.01, "HSE06": -0.03, "DD-PBE0": -0.03, "HISS": -0.05}, "imaginary_wavenumber_cm⁻¹": 42, "zero-point_change_eV": -0.06, "prefactor_THz": {"100 °C": 31.0, "250 °C": 23.0, "400 °C": 20.0}}, {"over_r²SCAN's_highest_eV": {"r²SCAN": -0.01, "HSE06": -0.06, "DD-PBE0": -0.07, "HISS": -0.16}, "imaginary_wavenumber_cm⁻¹": 85, "zero-point_change_eV": -0.05, "prefactor_THz": {"100 °C": 40.0, "250 °C": 30.0, "400 °C": 27.0}}], "rates": {"100 °C": {"prefactor_THz": 98.0, "log10_of_the_rate_per_second": {"r²SCAN": 5.8, "HSE06": 5.1, "DD-PBE0": 5.0, "HISS": 3.5, "HSE06, relaxed": 5.2}, "range_in_decades": 2.3, "H's_rate_over_D's": 1.3}, "250 °C": {"prefactor_THz": 66.0, "log10_of_the_rate_per_second": {"r²SCAN": 7.8, "HSE06": 7.3, "DD-PBE0": 7.2, "HISS": 6.2, "HSE06, relaxed": 7.4}, "range_in_decades": 1.6, "H's_rate_over_D's": 1.2}, "400 °C": {"prefactor_THz": 54.0, "log10_of_the_rate_per_second": {"r²SCAN": 8.9, "HSE06": 8.5, "DD-PBE0": 8.5, "HISS": 7.7, "HSE06, relaxed": 8.6}, "range_in_decades": 1.2, "H's_rate_over_D's": 1.1}}, "notes": ["Its rates, and H's over D's (in r²SCAN), count the other saddles given too, while the barrier and the prefactor beside them are those of r²SCAN's highest alone. A height over it is from single points at both saddles, as the search left them, with spin tested only at a narrow gap. Relaxed HSE06 takes HSE06's."]}, {"hop": "H moves among the metals", "saddles_on_the_way": 1, "H_moves_Å": [2.59], "film's_change": {"furthest_move": "O by 0.89 Å", "move_over_0.5_Å": "2 O", "bonds_made": "2 In–O"}, "saddle": {"its_unstable_mode_moves_most": "H", "hydrogen": [{"nearest_O_Å": 2.305, "its_metals": "In at 1.96 Å (4 O), Zn at 2.01 Å (4 O)", "Bader_charge_e": -0.43}], "atoms_within_3.5_Å_of_the_moving_H_xyz": "H 0.00 0.00 0.00; In 0.75 1.17 1.37; Zn -1.96 -0.27 0.37; Zn 1.28 -1.91 0.11; O -1.29 1.66 0.94; O 1.99 -0.53 1.37; O 0.39 -1.90 -1.56; O -1.15 0.84 -2.17; O -1.58 -1.58 1.79; In 0.67 -0.29 -2.78; Zn -1.42 2.34 -0.88; O 2.31 0.72 -1.88; Zn 3.17 -0.18 -0.25; O -2.84 -1.54 -1.08; O 0.36 3.29 -0.89; O 0.11 0.96 3.34", "imaginary_wavenumber_cm⁻¹": 216}, "end": {"hydrogen_is": "H on metal", "hydrogen": [{"nearest_O_Å": 2.4, "its_metals": "Zn at 1.63 Å (4 O), Zn at 1.81 Å (4 O)", "Bader_charge_e": -0.43}]}, "end_over_the_start_eV": {"r²SCAN": 0.58, "HSE06": 0.69, "DD-PBE0": 0.7, "HISS": 0.8, "HSE06, relaxed": 0.69}, "barrier_eV": {"r²SCAN": 0.75, "HSE06": 0.82, "DD-PBE0": 0.83, "HISS": 0.96, "HSE06, relaxed": 0.83}, "barrier's_range_across_methods": {"eV": 0.21, "percent_of_their_mean": 25}, "zero-point_change_eV": -0.08, "rates": {"100 °C": {"prefactor_THz": 150.0, "log10_of_the_rate_per_second": {"r²SCAN": 4.1, "HSE06": 3.0, "DD-PBE0": 2.9, "HISS": 1.2, "HSE06, relaxed": 3.0}, "range_in_decades": 2.9, "H's_rate_over_D's": 1.7}, "250 °C": {"prefactor_THz": 94.0, "log10_of_the_rate_per_second": {"r²SCAN": 6.8, "HSE06": 6.0, "DD-PBE0": 6.0, "HISS": 4.7, "HSE06, relaxed": 6.0}, "range_in_decades": 2.1, "H's_rate_over_D's": 1.5}, "400 °C": {"prefactor_THz": 75.0, "log10_of_the_rate_per_second": {"r²SCAN": 8.3, "HSE06": 7.7, "DD-PBE0": 7.7, "HISS": 6.7, "HSE06, relaxed": 7.7}, "range_in_decades": 1.6, "H's_rate_over_D's": 1.4}}}]}], "note_on_the_runs": "A run of rough relaxations has up to four, with the time of all and the steps of the longest.", "run_times": ["rough r²SCAN relaxations of a search, in our DFT code, 11 runs (169 atoms): 156 to 486 s each on 8 vCPUs (AMD EPYC).", "rough r²SCAN bands, with their saddles and descents, in our DFT code, 47 runs (169 atoms): 135 to 2,347 s each on 8 vCPUs (AMD EPYC, Intel Xeon).", "r²SCAN saddle search and single point, in our DFT code, 6 runs (169 atoms): 267 to 365 s each on 8 vCPUs (AMD EPYC).", "single points in HSE06, DD-PBE0, HISS, with the search for lower states, in our DFT code, 10 runs (169 atoms): 37 to 77 s each on one H200.", "HSE06 saddle search and single point, in our DFT code, 5 runs (169 atoms): 27 to 45 s each on one H200.", "r²SCAN relaxation and single point, in our DFT code, 5 runs (169 atoms): 236 to 303 s each on 8 vCPUs (AMD EPYC).", "HSE06 relaxation and single point, in our DFT code, 5 runs (169 atoms): 22 to 28 s each on one H200.", "the whole cell's rough r²SCAN force constants, by finite differences, in our DFT code, 7 runs (169 atoms): 181 to 236 s each on one H200.", "single point with r²SCAN, then the RPA, in our DFT code, 4 runs (169 atoms): 84 to 93 s each on one H200.", "the whole cell's rough r²SCAN force constants, by finite differences, in our DFT code, 6 runs (169 atoms): 192 to 233 s each on one H100.", "single points in r²SCAN, HSE06, DD-PBE0, HISS, with the search for lower states, in our DFT code, 9 runs (169 atoms): 41 to 55 s each on one H100."]}